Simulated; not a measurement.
{"formula": "SrUCl6", "space_group": "R-3", "property": "magnetic ground state among collinear orders", "method": {"name": "r²SCAN+U (U = 1 eV on uranium)", "program": "dft", "known_error": "On oxides and halides of Ce and uranium we have tested it on only two measured magnets, which are too few to give its error."}, "notes": ["The moments are spins alone, and a site's is that within a sphere whose radius is about 0.4 of its atom's shortest bond.", "The values with spin–orbit coupling rest on a further run, with no atom moved and the spins started along c. All the others leave it out. A small change in an actinide's spin doesn't show that the coupling matters little.", "The moments on uranium are the spins alone, without the orbital moment, which opposes the spin and is usually as large or larger. The real moments on uranium, and their order, may be quite different, or they may vanish.", "In our tests on UO₂, CeO₂ and CeF₃, the gap in r²SCAN+U was about 1 to 3 eV too narrow (against the measured gaps in Chen and Kaltsoyannis, J. Phys. Chem. C 126, 11426, 2022; Lukens et al., Chemical Science, 2023; and Itoh et al., Journal of Luminescence, 2009).", "With spin–orbit coupling a gap in r²SCAN+U is usually too narrow, so it needn't be nearer the real one than the gap without."], "caution": "Some of these results are doubtful; see the notes after them.", "values": {"magnetic_order": "ferromagnetic", "kind_of_order_is_decided_in_this_method": false, "net_moment_μB_per_formula_unit": 2.0, "magnetisation_T": 0.092, "site_moments_μB": {"U": 1.89}, "with_spin_orbit": {"sizes_of_spin_moments_μB": {"U": 1.78}, "net_spin_moment_μB_per_formula_unit": 1.9}, "without_it_on_the_same_k_points": {"sizes_of_spin_moments_μB": {"U": 1.89}, "net_spin_moment_μB_per_formula_unit": 2.0}, "list_of_orders": [{"order": "spins opposed in 2/3 of the U–U pairs at 6.74 Å and 2/3 at 7.54 Å", "energy_meV_per_magnetic_atom": -1.5}, {"order": "spins opposed in 2/3 of the U–U pairs at 6.74 Å and 1/3 at 7.54 Å", "energy_meV_per_magnetic_atom": -1.4}, {"order": "spins opposed in none of the U–U pairs at 6.74 Å and all at 7.54 Å", "energy_meV_per_magnetic_atom": -1.4}, {"order": "parallel spins", "energy_meV_per_magnetic_atom": 0}]}, "structure": {"cell": {"a": 6.745, "c": 19.366}, "sites": [["Sr", "3a", 0, 0, 0], ["U", "3b", 0, 0, 0.5], ["Cl", "18f", -0.0143, 0.3097, 0.5799]], "relaxed_in": "r²SCAN+U (U = 1 eV on uranium)", "starting_structure": "a calculated one from the Alexandria database"}, "ground_state": {"method": "r²SCAN+U", "program": "dft", "energy_above_hull_meV_per_atom": 23}, "notes_on_the_results": {"notes": ["By their coarse meshes of k-points, the list's energies can be several meV off.", "The magnetic order is undecided, since the lowest states are too close to rank with confidence. One of them has opposed spins and no net moment, and the values are for another.", "This is the lowest state found from five collinear starts. The list's distances and energies, per U, are from rougher runs with fewer k-points, on the structure relaxed from parallel spins. With the full k-points, and relaxed only where that promised a gain, the best other state lies within 0.1 meV per U of it. In the rougher runs, an opposed order at −1.4 meV per U has a gap in r²SCAN+U that is 0.07 eV wider than parallel spins'. The list leaves out the state without moments, which lies at +1207.", "The electrons with a U may settle in several states, and this is the lowest that a search found in this cell."]}}